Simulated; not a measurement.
{"material": "amorphous Y₀.₈Si₀.₂O₁.₆ on monolayer WS₂", "family": "amorphous insulators on monolayer channels", "design": {"channel": "WS2", "host": "Y", "guest": "Si", "share": 0.2, "nitrogen": 0}, "what": "one periodic stack of amorphous Y₀.₈Si₀.₂O₁.₆ and monolayer WS₂, with two interfaces", "formula": "W12Y36H8O76S24Si9", "method": "A stack is periodic, with one perfect trigonal prismatic sheet of 12 formula units between the two faces of a film of the insulator. The film was melted and quenched alone by the learned potential PET-MAD, with every mass set to 25 u, and four hydrogens on each face, which extra anions balance (two H₂O in an oxide). Restraints kept it within 21 Å, the anions apart, and each hydrogen on an anion near its face. That potential, with D3's dispersion, laid the sheet on the film and set the stack's height. Then r²SCAN+rVV10 relaxed its atoms for up to about eight steps at Γ, and r²SCAN at one other k-point lined up the sheet and the film's middle by the potentials at their atoms. The insulator's edges are medians over 6 cells of the glass alone, which PET-MAD quenched and r²SCAN relaxed. They are from PBE0 with 1/ε∞ of exact exchange, in one snapshot of PET-MAD's zero-point and 300 K vibrations. The sheet is cut from the 2H crystal, as r²SCAN+rVV10 relaxes that. Its edges are the free sheet's in HSE06, each moved as spin–orbit coupling moves r²SCAN's. The code is our DFT code, but for the crystal, the spin–orbit shifts and the glass's ε∞, which are VASP's.", "check_against_measurements": {"summary": "This method failed its check, against 20 barriers for holes by photoemission on MoS₂ and WS₂ of one or more layers. A change of insulator was 1.31 eV off (root mean square), where 0.5 was allowed and predicting no change gives 1.28. The values were 1.0 eV off, and the worst, one each of TiO₂ and ZnO, 2.5 eV. Three changes of channel on silica were 0.95 eV off, against 0.57. Six conduction edges by internal photoemission were from 0.4 eV too low to 1.4 eV too high. These figures are from before hydrogen was tethered to the anions in the melt. The channel's gap, which the barrier for electrons subtracts, is unchecked, as are the density, the permittivity and the bonds.", "properties": {}}, "caveats": ["The barriers rest on the dipoles of the film's faces, which the potential and the assumed amount of hydrogen set, and the standard errors leave that out. The potential feels no long-range field, and nothing keeps a film unpolarised. So a stack's barriers are for the film's middle, between faces whose own can differ by 2 eV. An insulator that is grown on a sheet may meet it quite differently, and its screening of the sheet's gap isn't included.", "A stack has a gap if r²SCAN gives it over 0.3 eV at its one k-point. The others are averaged in, and the mean is unsound if they are the majority.", "By our own rule, a cell is partly crystallised if its cations' strongest Bragg peak is over half a perfect crystal's. Glassy ones have 0.15 to 0.4 of it, and some lie between.", "The hybrid's gaps of these glasses can miss those of real films by about 2 eV either way. Silica's is 9.9 eV against a measured 8.9 (Afanas'ev and Stesmans, 2000).", "The quick quench leaves defects in some films, such as molecules of water, or silicon with under four anions."], "against_photoemission": "This very pair wasn't compared. In the check's Y₂O₃ on monolayer WS₂, the barrier for holes is 1.40 eV below one group's measured value. This design may miss by another amount.", "this_stack": {"electron_barrier_ev": 3.438, "hole_barrier_ev": 0.743, "r2scan_gap_at_one_k_point_ev": 1.587}, "mean_of_all_stacks": {"electron_barrier_ev": 3.107, "hole_barrier_ev": 1.074, "percent_with_a_gap": 100.0}, "partly_crystallised": false, "strongest_bragg_peak_of_the_cations": 0.27, "closest_pair_across_without_hydrogen": {"atoms": "S–O", "angstrom": 2.79}, "hydrogens_on_no_anion": 0, "quench_ps": 14.1, "structure_from_learned_potential": {"lattice_angstrom": [[10.97, 0.0, 0.0], [-5.485, 9.5, 0.0], [0.0, 0.0, 25.208]], "sites_fractional": [["W", 0.1579, 0.6784, 0.0638], ["S", 0.825, 0.3449, 0.0028], ["S", 0.8254, 0.3468, 0.124], ["W", 0.3246, 0.0128, 0.0647], ["S", 0.992, 0.6784, 0.0011], ["S", 0.9912, 0.6791, 0.1255], ["W", 0.1576, 0.1781, 0.0645], ["S", 0.824, 0.8444, 0.0008], ["S", 0.8264, 0.8456, 0.1239], ["W", 0.3237, 0.5121, 0.0655], ["S", 0.9927, 0.1784, 0.0012], ["S", 0.9885, 0.177, 0.1253], ["W", 0.4918, 0.8481, 0.0644], ["S", 0.16, 0.5122, 0.0016], ["S", 0.1564, 0.5122, 0.1263], ["W", 0.4927, 0.346, 0.0654], ["S", 0.1599, 0.0139, 0.002], ["S", 0.1565, 0.0114, 0.1262], ["W", 0.6587, 0.6783, 0.064], ["S", 0.3267, 0.3466, 0.0046], ["S", 0.3238, 0.345, 0.1272], ["W", 0.824, 0.012, 0.0627], ["S", 0.4894, 0.6793, 0.0046], ["S", 0.4937, 0.6817, 0.1266], ["W", 0.6565, 0.1781, 0.0635], ["S", 0.3253, 0.8469, 0.0023], ["S", 0.3241, 0.8454, 0.1261], ["W", 0.8251, 0.5139, 0.0636], ["S", 0.4902, 0.1795, 0.0025], ["S", 0.4924, 0.1788, 0.1272], ["W", 0.9926, 0.8454, 0.063], ["S", 0.6572, 0.5111, 0.002], ["S", 0.6602, 0.5144, 0.1264], ["W", 0.9933, 0.3456, 0.0634], ["S", 0.6571, 0.012, 0.001], ["S", 0.6589, 0.0146, 0.1246], ["Y", 0.3098, 0.2034, 0.8181], ["O", 0.592, 0.9319, 0.6261], ["O", 0.8201, 0.0059, 0.7637], ["Y", 0.5632, 0.5076, 0.5278], ["Y", 0.3321, 0.132, 0.6592], ["O", 0.9125, 0.8562, 0.4197], ["Y", 0.0324, 0.2169, 0.7377], ["Si", 0.6006, 0.4552, 0.6464], ["O", 0.1138, 0.5111, 0.3253], ["O", 0.0699, 0.4697, 0.4981], ["Y", 0.0519, 0.6388, 0.7449], ["O", 0.2653, 0.7045, 0.7193], ["Y", 0.9332, 0.7218, 0.6119], ["O", 0.8424, 0.9461, 0.3213], ["O", 0.0063, 0.8987, 0.5437], ["O", 0.5129, 0.9946, 0.5399], ["Y", 0.3998, 0.7974, 0.4898], ["O", 0.8414, 0.8429, 0.6523], ["O", 0.517, 0.7132, 0.4375], ["O", 0.9269, 0.2351, 0.3514], ["O", 0.8112, 0.2858, 0.2452], ["O", 0.0082, 0.6848, 0.2888], ["O", 0.602, 0.5471, 0.6978], ["O", 0.3822, 0.6001, 0.6475], ["Y", 0.3335, 0.8047, 0.6424], ["O", 0.5368, 0.361, 0.8321], ["O", 0.8118, 0.5288, 0.7843], ["O", 0.5184, 0.3345, 0.4732], ["O", 0.6819, 0.2062, 0.7632], ["O", 0.3452, 0.4449, 0.5306], ["O", 0.2674, 0.6782, 0.4161], ["O", 0.0766, 0.2162, 0.5535], ["O", 0.9917, 0.6268, 0.5463], ["O", 0.2218, 0.8834, 0.5014], ["O", 0.0601, 0.4493, 0.6009], ["Si", 0.6529, 0.0396, 0.5753], ["Y", 0.898, 0.7784, 0.3312], ["O", 0.8222, 0.4504, 0.8891], ["O", 0.6431, 0.0418, 0.3055], ["Y", 0.8666, 0.0218, 0.8465], ["O", 0.0217, 0.8317, 0.7501], ["O", 0.6436, 0.8839, 0.863], ["O", 0.4846, 0.9829, 0.4326], ["O", 0.38, 0.2169, 0.7366], ["Y", 0.8723, 0.3615, 0.6537], ["O", 0.2934, 0.4571, 0.4026], ["O", 0.3884, 0.6538, 0.8314], ["Y", 0.396, 0.607, 0.737], ["Si", 0.1747, 0.9497, 0.5505], ["O", 0.5857, 0.7205, 0.5417], ["Y", 0.8864, 0.4662, 0.3068], ["Y", 0.7369, 0.8274, 0.4774], ["O", 0.7899, 0.0288, 0.4433], ["O", 0.1842, 0.8997, 0.6119], ["O", 0.4574, 0.4364, 0.2954], ["O", 0.4458, 0.3591, 0.6198], ["O", 0.7912, 0.2932, 0.4505], ["Y", 0.7146, 0.5579, 0.8556], ["Y", 0.8784, 0.1329, 0.2725], ["O", 0.5662, 0.6257, 0.8976], ["Y", 0.5929, 0.8243, 0.2844], ["O", 0.4363, 0.0128, 0.6773], ["Y", 0.2374, 0.2647, 0.4837], ["Y", 0.9958, 0.7387, 0.4631], ["Y", 0.688, 0.113, 0.3916], ["O", 0.8644, 0.1537, 0.6707], ["O", 0.2434, 0.3878, 0.7745], ["Y", 0.9708, 0.0734, 0.3909], ["Y", 0.7152, 0.4368, 0.4222], ["O", 0.0753, 0.0797, 0.7949], ["Y", 0.5715, 0.1961, 0.2822], ["O", 0.6605, 0.3535, 0.6636], ["O", 0.3758, 0.8106, 0.2582], ["O", 0.1414, 0.9002, 0.3578], ["Y", 0.1936, 0.4434, 0.8483], ["O", 0.2669, 0.1122, 0.4268], ["Y", 0.2434, 0.3943, 0.606], ["Si", 0.6263, 0.5236, 0.2906], ["O", 0.4175, 0.6701, 0.3362], ["Si", 0.3832, 0.629, 0.398], ["Y", 0.6476, 0.0257, 0.7125], ["O", 0.9723, 0.2528, 0.8385], ["O", 0.1048, 0.2796, 0.2465], ["O", 0.9806, 0.3981, 0.7357], ["O", 0.6879, 0.6849, 0.27], ["O", 0.7591, 0.6234, 0.479], ["O", 0.7466, 0.2094, 0.5814], ["O", 0.2583, 0.686, 0.5598], ["O", 0.2082, 0.9687, 0.8328], ["Y", 0.6076, 0.7359, 0.6279], ["Y", 0.8995, 0.224, 0.5074], ["O", 0.2443, 0.2947, 0.8867], ["Y", 0.2142, 0.7425, 0.3253], ["O", 0.6204, 0.6671, 0.802], ["O", 0.6898, 0.2978, 0.3518], ["Y", 0.9525, 0.0599, 0.6133], ["Si", 0.0952, 0.5601, 0.5514], ["Si", 0.5516, 0.7216, 0.8476], ["O", 0.6958, 0.5721, 0.6016], ["O", 0.6781, 0.4279, 0.2585], ["O", 0.7388, 0.9497, 0.219], ["Y", 0.6029, 0.3514, 0.7509], ["O", 0.0563, 0.2471, 0.4465], ["O", 0.7743, 0.0054, 0.5508], ["Y", 0.2516, 0.3909, 0.315], ["O", 0.0753, 0.5622, 0.831], ["O", 0.9574, 0.5951, 0.6676], ["O", 0.9506, 0.5757, 0.4028], ["O", 0.9087, 0.8391, 0.8386], ["O", 0.387, 0.1087, 0.3295], ["Si", 0.2481, 0.0722, 0.3628], ["Y", 0.7834, 0.7899, 0.741], ["O", 0.5905, 0.8003, 0.7139], ["O", 0.1445, 0.192, 0.6624], ["Y", 0.8554, 0.3524, 0.8129], ["Y", 0.0562, 0.438, 0.411], ["O", 0.1731, 0.1619, 0.3411], ["Si", 0.0605, 0.9222, 0.8053], ["Y", 0.4308, 0.107, 0.4811], ["O", 0.2823, 0.1183, 0.5469], ["O", 0.7186, 0.5592, 0.3476], ["H", 0.353, 0.824, 0.2225], ["H", 0.1426, 0.2749, 0.2127], ["H", 0.8221, 0.3227, 0.2095], ["H", 0.7757, 0.8954, 0.2027], ["H", 0.2874, 0.3042, 0.9209], ["H", 0.8139, 0.4123, 0.9242], ["H", 0.0536, 0.6057, 0.86], ["H", 0.5537, 0.651, 0.9332]]}, "structure_after_r2scan": {"lattice_angstrom": [[10.97, 0.0, 0.0], [-5.485, 9.5, 0.0], [0.0, 0.0, 25.208]], "sites_fractional": [["W", 0.1683, 0.7103, 0.0666], ["S", 0.8359, 0.3772, 0.0059], ["S", 0.8356, 0.379, 0.1277], ["W", 0.3351, 0.0449, 0.0667], ["S", 0.0027, 0.7102, 0.0034], ["S", 0.0026, 0.7124, 0.1287], ["W", 0.1682, 0.2104, 0.0669], ["S", 0.8346, 0.8769, 0.0034], ["S", 0.8382, 0.8781, 0.1268], ["W", 0.3352, 0.5445, 0.0681], ["S", 0.0027, 0.2111, 0.004], ["S", 0.9994, 0.2086, 0.1286], ["W", 0.5026, 0.8792, 0.0671], ["S", 0.1699, 0.5436, 0.0046], ["S", 0.1677, 0.5442, 0.1298], ["W", 0.5029, 0.3781, 0.0679], ["S", 0.1703, 0.0462, 0.0037], ["S", 0.1675, 0.0431, 0.1288], ["W", 0.6688, 0.7105, 0.0667], ["S", 0.3368, 0.379, 0.0062], ["S", 0.3348, 0.3769, 0.1301], ["W", 0.8342, 0.044, 0.0659], ["S", 0.5002, 0.7114, 0.006], ["S", 0.5037, 0.7126, 0.1298], ["W", 0.6672, 0.2099, 0.0665], ["S", 0.3354, 0.878, 0.0046], ["S", 0.3345, 0.8777, 0.1289], ["W", 0.836, 0.5464, 0.0666], ["S", 0.5015, 0.2121, 0.0046], ["S", 0.5019, 0.2101, 0.1298], ["W", 0.0034, 0.8776, 0.0652], ["S", 0.6684, 0.5429, 0.0047], ["S", 0.6702, 0.546, 0.1297], ["W", 0.0034, 0.3773, 0.0668], ["S", 0.6673, 0.0443, 0.0038], ["S", 0.6694, 0.0458, 0.1287], ["Y", 0.309, 0.1975, 0.8147], ["O", 0.5915, 0.9238, 0.6258], ["O", 0.8194, 0.9965, 0.7606], ["Y", 0.5601, 0.5005, 0.527], ["Y", 0.3339, 0.1261, 0.6558], ["O", 0.9035, 0.8489, 0.4184], ["Y", 0.0313, 0.2074, 0.7342], ["Si", 0.5985, 0.4491, 0.6449], ["O", 0.1054, 0.4987, 0.3249], ["O", 0.07, 0.4606, 0.4972], ["Y", 0.0512, 0.6307, 0.7422], ["O", 0.2634, 0.6947, 0.7169], ["Y", 0.9305, 0.7124, 0.6099], ["O", 0.8311, 0.9337, 0.3193], ["O", 0.0063, 0.8938, 0.5439], ["O", 0.5097, 0.9837, 0.5401], ["Y", 0.3972, 0.7884, 0.4893], ["O", 0.8403, 0.8343, 0.6509], ["O", 0.5126, 0.7018, 0.4361], ["O", 0.9151, 0.2236, 0.3498], ["O", 0.8003, 0.2747, 0.2447], ["O", 0.001, 0.6772, 0.289], ["O", 0.6016, 0.5402, 0.6969], ["O", 0.3811, 0.5914, 0.6459], ["Y", 0.3337, 0.7982, 0.6406], ["O", 0.535, 0.3568, 0.8291], ["O", 0.8111, 0.52, 0.7821], ["O", 0.5211, 0.3281, 0.4734], ["O", 0.6854, 0.2002, 0.761], ["O", 0.3425, 0.4374, 0.5284], ["O", 0.2632, 0.6662, 0.415], ["O", 0.075, 0.2084, 0.5511], ["O", 0.9901, 0.6192, 0.5442], ["O", 0.2205, 0.8774, 0.5012], ["O", 0.057, 0.4413, 0.5998], ["Si", 0.6513, 0.0308, 0.5749], ["Y", 0.8897, 0.7677, 0.3324], ["O", 0.8142, 0.436, 0.8876], ["O", 0.6336, 0.0336, 0.3056], ["Y", 0.8641, 0.0126, 0.8424], ["O", 0.0213, 0.8236, 0.7489], ["O", 0.6428, 0.8739, 0.8631], ["O", 0.4813, 0.9766, 0.4331], ["O", 0.3801, 0.2091, 0.7342], ["Y", 0.8693, 0.352, 0.6522], ["O", 0.2881, 0.4419, 0.4037], ["O", 0.3874, 0.6441, 0.8304], ["Y", 0.3941, 0.5981, 0.7344], ["Si", 0.1742, 0.9428, 0.5509], ["O", 0.5786, 0.7139, 0.5405], ["Y", 0.8803, 0.4579, 0.3065], ["Y", 0.7317, 0.8202, 0.4771], ["O", 0.782, 0.0213, 0.4431], ["O", 0.1824, 0.8892, 0.6117], ["O", 0.4481, 0.4124, 0.295], ["O", 0.444, 0.3555, 0.618], ["O", 0.7974, 0.2926, 0.4481], ["Y", 0.7158, 0.551, 0.8522], ["Y", 0.8636, 0.1203, 0.272], ["O", 0.5642, 0.6163, 0.8979], ["Y", 0.58, 0.8139, 0.2872], ["O", 0.4372, 0.0067, 0.6751], ["Y", 0.2336, 0.2597, 0.4805], ["Y", 0.9972, 0.7389, 0.4609], ["Y", 0.6821, 0.1074, 0.392], ["O", 0.8643, 0.1453, 0.6682], ["O", 0.2433, 0.3765, 0.7721], ["Y", 0.9596, 0.0641, 0.3894], ["Y", 0.7142, 0.433, 0.4226], ["O", 0.0734, 0.0719, 0.7934], ["Y", 0.561, 0.1894, 0.2848], ["O", 0.6564, 0.3447, 0.6611], ["O", 0.3648, 0.7965, 0.2615], ["O", 0.1311, 0.8823, 0.3648], ["Y", 0.1929, 0.4332, 0.8447], ["O", 0.2688, 0.1049, 0.428], ["Y", 0.2413, 0.3865, 0.6038], ["Si", 0.6169, 0.5121, 0.2897], ["O", 0.4089, 0.6465, 0.3354], ["Si", 0.3769, 0.6137, 0.3979], ["Y", 0.6473, 0.0171, 0.711], ["O", 0.9719, 0.244, 0.8384], ["O", 0.096, 0.2577, 0.2478], ["O", 0.9818, 0.3901, 0.7345], ["O", 0.6698, 0.6709, 0.2682], ["O", 0.7588, 0.6199, 0.4789], ["O", 0.7428, 0.2011, 0.5801], ["O", 0.2563, 0.6776, 0.5589], ["O", 0.2086, 0.9629, 0.8314], ["Y", 0.6061, 0.7285, 0.6264], ["Y", 0.8971, 0.2157, 0.5069], ["O", 0.2613, 0.3013, 0.8865], ["Y", 0.2028, 0.7303, 0.3282], ["O", 0.6215, 0.6602, 0.8014], ["O", 0.6812, 0.2914, 0.3523], ["Y", 0.9545, 0.0504, 0.611], ["Si", 0.0932, 0.5521, 0.55], ["Si", 0.5504, 0.7121, 0.8467], ["O", 0.694, 0.5668, 0.6003], ["O", 0.6741, 0.4207, 0.2573], ["O", 0.7241, 0.9292, 0.2176], ["Y", 0.6027, 0.342, 0.7485], ["O", 0.0494, 0.2372, 0.4444], ["O", 0.7729, 0.9972, 0.5502], ["Y", 0.2447, 0.3764, 0.3161], ["O", 0.0771, 0.5548, 0.8284], ["O", 0.9514, 0.5848, 0.6662], ["O", 0.9481, 0.5731, 0.4002], ["O", 0.909, 0.8309, 0.8375], ["O", 0.3711, 0.0814, 0.3287], ["Si", 0.2398, 0.0552, 0.3653], ["Y", 0.7823, 0.7786, 0.7382], ["O", 0.5885, 0.7908, 0.713], ["O", 0.1436, 0.184, 0.6603], ["Y", 0.8571, 0.3457, 0.8112], ["Y", 0.0461, 0.4271, 0.4108], ["O", 0.1651, 0.1444, 0.3428], ["Si", 0.0603, 0.9147, 0.8039], ["Y", 0.4299, 0.1007, 0.4831], ["O", 0.2835, 0.1114, 0.5492], ["O", 0.7101, 0.5508, 0.3465], ["H", 0.349, 0.8315, 0.2287], ["H", 0.136, 0.2174, 0.2244], ["H", 0.8035, 0.3206, 0.2117], ["H", 0.7562, 0.8616, 0.2159], ["H", 0.3449, 0.344, 0.9081], ["H", 0.8052, 0.3936, 0.9218], ["H", 0.0755, 0.6155, 0.8557], ["H", 0.5677, 0.6568, 0.9323]]}, "definitions": "The barrier for holes is the channel's valence edge less the insulator's, and that for electrons is the insulator's conduction edge less the channel's. By our own rule, the glass's valence edge passes over one filled level for every 20 anions, which in oxides usually puts it 0.2 to 0.7 eV under the highest, and with nitrogen can put it further. Its conduction edge passes over up to as many empty levels that are spread over fewer than ten atoms.", "run_times": ["r²SCAN and HSE06 on the channel in our DFT code, 2 runs (3 to 12 atoms): 22 to 28 s each on 16 vCPUs (AMD EPYC, Intel Xeon).", "melt, quench and vibrations of the glass with PET-MAD, 6 runs (104 atoms): 2,905 to 3,006 s each on 4 vCPUs (AMD EPYC).", "r²SCAN relaxation of the glass in our DFT code, 6 runs (104 atoms): 149 to 583 s each on 16 vCPUs (AMD EPYC, Intel Xeon).", "levels of the glass in our DFT code, once with HSE06 and twice with dielectric-dependent PBE0, 6 runs (104 atoms): 224 to 432 s each on 16 vCPUs (AMD EPYC, Intel Xeon).", "melt and quench of the film with PET-MAD, 16 runs (129 atoms): 1,151 to 1,477 s each on 4 vCPUs (AMD EPYC, Intel Xeon).", "relaxation of the sheet on the film with PET-MAD and D3, 16 runs (165 atoms): 363 to 841 s each on 4 vCPUs (AMD EPYC).", "r²SCAN+rVV10 relaxation of the stack in our DFT code, 16 runs (165 atoms): 59 to 158 s each on 16 vCPUs (AMD EPYC, Intel Xeon)."]}